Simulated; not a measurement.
{"material": "InP/Zn₀.₁₈₇₅Cd₀.₃₁₂₅Mg₀.₅Se on InP(110)", "family": "junctions between semiconductors of different families", "design": {"substrate": "InP", "face": "110", "first": "InP", "second": "Zn0.1875Cd0.3125Mg0.5Se"}, "junction": "InP/Zn₀.₁₈₇₅Cd₀.₃₁₂₅Mg₀.₅Se on InP(110)", "substrate": "InP", "face": "110", "method": "VASP. Each layer is strained to the substrate's lattice and relaxed in r²SCAN+rVV10. Its band edges are HSE06's, plus the shift that spin–orbit coupling gives the valence edge in r²SCAN. A superlattice of the two, relaxed in r²SCAN, lines them up. An alloy's conduction edge is the centre of its lowest unfolded valley. Its valence edge comes from the centre of its cell's three top levels, split again by the standard three-band formula, with its parents' calculated splitting under this strain and the cell's own strength of spin–orbit coupling.", "check_against_measurements": {"summary": "Against 14 measured junctions between families, the barrier for holes missed by 0.38 eV on average and by up to 0.75. Ten have germanium or its tin alloy as one side, six of them from one laboratory, and all ten steps came out too large in size. Only two join a III–V to a II–VI, and both came out about 0.2 eV too small. The other two, with silicon and copper chloride, came out 0.6 eV too small, and silicon-rich layers were left out of these rules after that was seen. Ten were measured on (001), where the offset depends on the interface's make-up, and all were calculated on (110). Barriers for electrons missed by 0.34 on average, their changes were no better than predicting none, and the gaps weren't scored.", "properties": {"barrier for holes": {"bar": "missed, with values 0.38 eV off on average against a bar of 0.34, though its error in a change is 0.17 where predicting no change has 0.49", "least_change_taken_as_resolved": "0.65 eV"}}, "failed": {"barrier for electrons": "an error in a change of 0.34 eV, against a bar of 0.17 and 0.33 for predicting no change"}}, "limits": "The atoms are at rest and the interfaces abrupt. Each layer is taken as coherent and uniform, whether or not it could be grown so. This method's gaps are mostly too small, by up to about 0.3 eV in cubic III–V compounds, 0.5 in cubic II–VI ones and 0.9 in ZnO, so it can close a narrow gap that is really open. Real interfaces between families mix and dope each other, which is left out. Against the centre of the top levels in cells of 256 atoms, in r²SCAN without spin–orbit coupling, an alloy's valence edge was mostly within 0.04 eV, but up to 0.12 too low in alloys of very unlike anions, whose highest, partly localised level lay up to 0.18 above it. The small cell also mixes the valleys, so the conduction edge can lie 0.3 eV above the cell's lowest level, and is then uncertain by about 0.1.", "definition": "A barrier is the step in energy that a carrier meets in passing from the first layer into the second, as the mean of the superlattice's two interfaces. For electrons it is the second layer's conduction edge less the first's, and for holes the first layer's valence edge less the second's.", "barriers_eV": {"HSE06": {"electrons": 0.283, "holes": 0.92}, "HSE06 with spin–orbit coupling": {"electrons": 0.283, "holes": 0.843}}, "alignment_as_calculated": "of type I, with both carriers in the first layer, though its smaller barrier is near enough to zero for the method's error to change the type", "first_layer": {"material": "InP", "cell": "four atoms", "unstrained_a_by_Vegards_law_A": 5.885, "mean_strain_in_plane_percent": 0.0, "strain_along_growth_axis_percent": -0.0, "mean_tensile_stress_in_plane_GPa": -0.0, "mean_bond_lengths_A": {"In–P": 2.548}, "band_gap_eV": {"HSE06": 1.411, "HSE06 with spin–orbit coupling": 1.384}, "HSE06_valleys_above_conduction_edge_eV": {"Γ": [0.0], "L": [0.81, 0.81, 0.81, 0.81], "X": [0.97, 0.97, 0.97], "Δ": [1.04, 1.04, 1.04]}, "r2SCAN_splitting_of_top_two_valence_bands_eV": 0.0, "structure_before_relaxing": {"cell_A": [[4.161, 0.0, 0.0], [0.0, 5.885, 0.0], [0.0, 0.0, 4.161]], "symbols": ["In", "P", "In", "P"], "positions_A": [[0.0, 0.0, 1.04], [0.0, 1.471, 3.121], [2.081, 2.942, 3.121], [2.081, 4.414, 1.04]]}, "structure_after_relaxing": {"cell_A": [[4.161, 0.0, 0.0], [0.0, 5.885, 0.0], [0.0, 0.0, 4.161]], "symbols": ["In", "P", "In", "P"], "positions_A": [[0.0, 0.0, 1.04], [0.0, 1.471, 3.121], [2.081, 2.942, 3.121], [2.081, 4.414, 1.04]]}}, "second_layer": {"material": "Zn0.1875Cd0.3125Mg0.5Se", "cell": "one special quasirandom structure of 32 atoms", "unstrained_a_by_Vegards_law_A": 5.937, "mean_strain_in_plane_percent": -0.88, "strain_along_growth_axis_percent": 0.8, "mean_tensile_stress_in_plane_GPa": -0.7, "mean_bond_lengths_A": {"Cd–Se": 2.635, "Mg–Se": 2.558, "Zn–Se": 2.465}, "band_gap_eV": {"HSE06": 2.614, "HSE06 with spin–orbit coupling": 2.511}, "HSE06_valleys_above_conduction_edge_eV": {"Γ": [0.0], "X": [1.42, 1.41, 1.34], "L": [1.59, 1.58, 1.48, 1.46], "Δ": [1.57, 1.55, 1.51]}, "splitting_of_top_two_valence_bands_from_its_parents_under_this_strain_eV": 0.053, "small_cells_own_highest_level_above_the_valence_edge_eV": 0.019, "structure_before_relaxing": {"cell_A": [[8.323, 0.0, 0.0], [0.0, 11.77, 0.0], [0.0, 0.0, 8.441]], "symbols": ["Zn", "Se", "Mg", "Se", "Cd", "Se", "Mg", "Se", "Zn", "Se", "Cd", "Se", "Mg", "Se", "Mg", "Se", "Cd", "Se", "Cd", "Se", "Mg", "Se", "Mg", "Se", "Mg", "Se", "Cd", "Se", "Mg", "Se", "Zn", "Se"], "positions_A": [[0.0, 0.0, 1.055], [0.0, 1.471, 3.165], [2.081, 2.942, 3.165], [2.081, 4.414, 1.055], [0.0, 0.0, 5.275], [0.0, 1.471, 7.386], [2.081, 2.942, 7.386], [2.081, 4.414, 5.275], [0.0, 5.885, 1.055], [0.0, 7.356, 3.165], [2.081, 8.828, 3.165], [2.081, 10.299, 1.055], [0.0, 5.885, 5.275], [0.0, 7.356, 7.386], [2.081, 8.828, 7.386], [2.081, 10.299, 5.275], [4.161, 0.0, 1.055], [4.161, 1.471, 3.165], [6.242, 2.942, 3.165], [6.242, 4.414, 1.055], [4.161, 0.0, 5.275], [4.161, 1.471, 7.386], [6.242, 2.942, 7.386], [6.242, 4.414, 5.275], [4.161, 5.885, 1.055], [4.161, 7.356, 3.165], [6.242, 8.828, 3.165], [6.242, 10.299, 1.055], [4.161, 5.885, 5.275], [4.161, 7.356, 7.386], [6.242, 8.828, 7.386], [6.242, 10.299, 5.275]]}, "structure_after_relaxing": {"cell_A": [[8.323, 0.0, 0.0], [0.0, 11.77, 0.0], [0.0, 0.0, 8.464]], "symbols": ["Zn", "Se", "Mg", "Se", "Cd", "Se", "Mg", "Se", "Zn", "Se", "Cd", "Se", "Mg", "Se", "Mg", "Se", "Cd", "Se", "Cd", "Se", "Mg", "Se", "Mg", "Se", "Mg", "Se", "Cd", "Se", "Mg", "Se", "Zn", "Se"], "positions_A": [[-0.017, -0.003, 1.027], [0.05, 1.385, 3.062], [2.059, 2.991, 3.136], [2.021, 4.487, 1.036], [-0.01, 0.001, 5.321], [-0.004, 1.467, 7.522], [2.042, 2.993, 7.421], [2.076, 4.41, 5.291], [-0.012, 5.894, 1.014], [-0.005, 7.176, 3.112], [2.047, 8.813, 3.152], [1.97, 10.337, 1.015], [-0.003, 5.89, 5.33], [-0.039, 7.346, 7.467], [2.076, 8.818, 7.444], [2.133, 10.254, 5.348], [4.174, 0.005, 1.028], [4.117, 1.47, 3.217], [6.277, 2.981, 3.147], [6.291, 4.499, 0.992], [4.167, 0.012, 5.314], [4.141, 1.546, 7.355], [6.252, 2.951, 7.426], [6.246, 4.43, 5.353], [4.161, 5.913, 1.019], [4.165, 7.26, 3.167], [6.276, 8.829, 3.156], [6.348, 10.282, 0.948], [4.165, 5.914, 5.328], [4.228, 7.421, 7.421], [6.281, 8.796, 7.435], [6.197, 10.211, 5.411]]}}, "superlattice_before_relaxing": {"cell_A": [[8.323, 0.0, 0.0], [0.0, 11.77, 0.0], [0.0, 0.0, 33.572]], "symbols": ["In", "P", "In", "P", "In", "P", "In", "P", "In", "P", "In", "P", "In", "P", "In", "P", "In", "P", "In", "P", "In", "P", "In", "P", "In", "P", "In", "P", "In", "P", "In", "P", "In", "P", "In", "P", "In", "P", "In", "P", "In", "P", "In", "P", "In", "P", "In", "P", "In", "P", "In", "P", "In", "P", "In", "P", "In", "P", "In", "P", "In", "P", "In", "P", "Zn", "Se", "Mg", "Se", "Cd", "Se", "Mg", "Se", "Zn", "Se", "Cd", "Se", "Mg", "Se", "Mg", "Se", "Cd", "Se", "Cd", "Se", "Mg", "Se", "Mg", "Se", "Mg", "Se", "Cd", "Se", "Mg", "Se", "Zn", "Se", "Zn", "Se", "Mg", "Se", "Cd", "Se", "Mg", "Se", "Zn", "Se", "Cd", "Se", "Mg", "Se", "Mg", "Se", "Cd", "Se", "Cd", "Se", "Mg", "Se", "Mg", "Se", "Mg", "Se", "Cd", "Se", "Mg", "Se", "Zn", "Se"], "positions_A": [[0.0, 0.0, 1.04], [0.0, 1.471, 3.121], [2.081, 2.942, 3.121], [2.081, 4.414, 1.04], [0.0, 0.0, 5.202], [0.0, 1.471, 7.282], [2.081, 2.942, 7.282], [2.081, 4.414, 5.202], [0.0, 0.0, 9.363], [0.0, 1.471, 11.444], [2.081, 2.942, 11.444], [2.081, 4.414, 9.363], [0.0, 0.0, 13.524], [0.0, 1.471, 15.605], [2.081, 2.942, 15.605], [2.081, 4.414, 13.524], [0.0, 5.885, 1.04], [0.0, 7.356, 3.121], [2.081, 8.828, 3.121], [2.081, 10.299, 1.04], [0.0, 5.885, 5.202], [0.0, 7.356, 7.282], [2.081, 8.828, 7.282], [2.081, 10.299, 5.202], [0.0, 5.885, 9.363], [0.0, 7.356, 11.444], [2.081, 8.828, 11.444], [2.081, 10.299, 9.363], [0.0, 5.885, 13.524], [0.0, 7.356, 15.605], [2.081, 8.828, 15.605], [2.081, 10.299, 13.524], [4.161, 0.0, 1.04], [4.161, 1.471, 3.121], [6.242, 2.942, 3.121], [6.242, 4.414, 1.04], [4.161, 0.0, 5.202], [4.161, 1.471, 7.282], [6.242, 2.942, 7.282], [6.242, 4.414, 5.202], [4.161, 0.0, 9.363], [4.161, 1.471, 11.444], [6.242, 2.942, 11.444], [6.242, 4.414, 9.363], [4.161, 0.0, 13.524], [4.161, 1.471, 15.605], [6.242, 2.942, 15.605], [6.242, 4.414, 13.524], [4.161, 5.885, 1.04], [4.161, 7.356, 3.121], [6.242, 8.828, 3.121], [6.242, 10.299, 1.04], [4.161, 5.885, 5.202], [4.161, 7.356, 7.282], [6.242, 8.828, 7.282], [6.242, 10.299, 5.202], [4.161, 5.885, 9.363], [4.161, 7.356, 11.444], [6.242, 8.828, 11.444], [6.242, 10.299, 9.363], [4.161, 5.885, 13.524], [4.161, 7.356, 15.605], [6.242, 8.828, 15.605], [6.242, 10.299, 13.524], [8.305, 11.767, 17.673], [0.05, 1.385, 19.707], [2.059, 2.991, 19.782], [2.021, 4.487, 17.681], [8.313, 0.001, 21.966], [8.319, 1.467, 24.167], [2.042, 2.993, 24.066], [2.076, 4.41, 21.936], [8.31, 5.894, 17.659], [8.317, 7.176, 19.758], [2.047, 8.813, 19.797], [1.97, 10.337, 17.66], [8.32, 5.89, 21.975], [8.283, 7.346, 24.112], [2.076, 8.818, 24.09], [2.133, 10.254, 21.993], [4.174, 0.005, 17.674], [4.117, 1.47, 19.862], [6.277, 2.981, 19.792], [6.291, 4.499, 17.637], [4.167, 0.012, 21.959], [4.141, 1.546, 24.0], [6.252, 2.951, 24.072], [6.246, 4.43, 21.998], [4.161, 5.913, 17.665], [4.165, 7.26, 19.813], [6.276, 8.829, 19.801], [6.348, 10.282, 17.593], [4.165, 5.914, 21.973], [4.228, 7.421, 24.066], [6.281, 8.796, 24.081], [6.197, 10.211, 22.056], [8.305, 11.767, 26.136], [0.05, 1.385, 28.17], [2.059, 2.991, 28.245], [2.021, 4.487, 26.145], [8.313, 0.001, 30.43], [8.319, 1.467, 32.631], [2.042, 2.993, 32.53], [2.076, 4.41, 30.399], [8.31, 5.894, 26.122], [8.317, 7.176, 28.221], [2.047, 8.813, 28.261], [1.97, 10.337, 26.123], [8.32, 5.89, 30.439], [8.283, 7.346, 32.576], [2.076, 8.818, 32.553], [2.133, 10.254, 30.457], [4.174, 0.005, 26.137], [4.117, 1.47, 28.325], [6.277, 2.981, 28.256], [6.291, 4.499, 26.101], [4.167, 0.012, 30.423], [4.141, 1.546, 32.463], [6.252, 2.951, 32.535], [6.246, 4.43, 30.462], [4.161, 5.913, 26.128], [4.165, 7.26, 28.276], [6.276, 8.829, 28.265], [6.348, 10.282, 26.057], [4.165, 5.914, 30.437], [4.228, 7.421, 32.53], [6.281, 8.796, 32.544], [6.197, 10.211, 30.52]]}, "superlattice_after_relaxing": {"cell_A": [[8.323, 0.0, 0.0], [0.0, 11.77, 0.0], [0.0, 0.0, 33.572]], "symbols": ["In", "P", "In", "P", "In", "P", "In", "P", "In", "P", "In", "P", "In", "P", "In", "P", "In", "P", "In", "P", "In", "P", "In", "P", "In", "P", "In", "P", "In", "P", "In", "P", "In", "P", "In", "P", "In", "P", "In", "P", "In", "P", "In", "P", "In", "P", "In", "P", "In", "P", "In", "P", "In", "P", "In", "P", "In", "P", "In", "P", "In", "P", "In", "P", "Zn", "Se", "Mg", "Se", "Cd", "Se", "Mg", "Se", "Zn", "Se", "Cd", "Se", "Mg", "Se", "Mg", "Se", "Cd", "Se", "Cd", "Se", "Mg", "Se", "Mg", "Se", "Mg", "Se", "Cd", "Se", "Mg", "Se", "Zn", "Se", "Zn", "Se", "Mg", "Se", "Cd", "Se", "Mg", "Se", "Zn", "Se", "Cd", "Se", "Mg", "Se", "Mg", "Se", "Cd", "Se", "Cd", "Se", "Mg", "Se", "Mg", "Se", "Mg", "Se", "Cd", "Se", "Mg", "Se", "Zn", "Se"], "positions_A": [[-0.001, -0.075, 1.14], [-0.003, 1.51, 3.124], [2.081, 2.991, 3.074], [2.083, 4.436, 0.981], [0.002, 0.044, 5.212], [0.001, 1.511, 7.294], [2.082, 2.981, 7.275], [2.082, 4.438, 5.185], [0.002, 0.038, 9.375], [0.002, 1.508, 11.46], [2.086, 2.979, 11.438], [2.083, 4.452, 9.36], [0.002, 0.041, 13.55], [0.002, 1.44, 15.678], [2.053, 2.916, 15.516], [2.081, 4.468, 13.513], [-0.008, 5.849, 1.134], [0.004, 7.405, 3.135], [2.08, 8.883, 3.119], [2.08, 10.28, 1.005], [0.004, 5.916, 5.207], [0.003, 7.391, 7.286], [2.082, 8.864, 7.282], [2.082, 10.341, 5.209], [0.003, 5.925, 9.373], [0.003, 7.401, 11.453], [2.087, 8.867, 11.435], [2.083, 10.338, 9.36], [0.003, 5.938, 13.543], [0.01, 7.317, 15.683], [2.074, 8.777, 15.511], [2.081, 10.342, 13.515], [4.163, -0.077, 1.134], [4.167, 1.511, 3.114], [6.244, 2.994, 3.107], [6.239, 4.419, 1.013], [4.162, 0.043, 5.201], [4.164, 1.513, 7.28], [6.245, 2.982, 7.282], [6.243, 4.447, 5.203], [4.164, 0.037, 9.356], [4.165, 1.501, 11.439], [6.242, 2.979, 11.432], [6.245, 4.454, 9.36], [4.167, 0.042, 13.534], [4.167, 1.539, 15.584], [6.278, 2.917, 15.498], [6.249, 4.47, 13.5], [4.169, 5.852, 1.153], [4.159, 7.411, 3.147], [6.245, 8.869, 3.096], [6.243, 10.25, 0.952], [4.16, 5.916, 5.212], [4.163, 7.393, 7.288], [6.245, 8.864, 7.269], [6.244, 10.339, 5.186], [4.163, 5.924, 9.37], [4.164, 7.39, 11.453], [6.241, 8.867, 11.438], [6.244, 10.335, 9.355], [4.166, 5.947, 13.56], [4.164, 7.372, 15.664], [6.261, 8.774, 15.535], [6.249, 10.335, 13.528], [8.331, 11.843, 17.575], [0.057, 1.359, 19.7], [2.055, 2.946, 19.827], [2.017, 4.435, 17.713], [8.32, -0.029, 21.953], [8.322, 1.442, 24.155], [2.052, 2.952, 24.073], [2.069, 4.386, 21.957], [8.344, 5.941, 17.571], [8.324, 7.13, 19.747], [2.052, 8.77, 19.783], [1.98, 10.338, 17.661], [8.318, 5.864, 21.971], [8.269, 7.312, 24.107], [2.056, 8.775, 24.075], [2.135, 10.214, 21.984], [4.165, 0.089, 17.627], [4.11, 1.439, 19.903], [6.275, 2.938, 19.8], [6.316, 4.488, 17.644], [4.174, -0.041, 21.981], [4.153, 1.517, 24.004], [6.261, 2.928, 24.071], [6.249, 4.405, 21.999], [4.151, 5.88, 17.662], [4.167, 7.206, 19.827], [6.279, 8.778, 19.831], [6.354, 10.344, 17.696], [4.163, 5.869, 21.995], [4.212, 7.387, 24.075], [6.269, 8.765, 24.095], [6.204, 10.176, 22.074], [8.302, 11.74, 26.122], [0.038, 1.366, 28.15], [2.043, 2.963, 28.242], [2.019, 4.454, 26.143], [8.309, -0.046, 30.387], [8.325, 1.493, 32.548], [2.092, 2.969, 32.528], [2.068, 4.374, 30.392], [8.305, 5.866, 26.119], [8.311, 7.144, 28.215], [2.044, 8.78, 28.246], [1.963, 10.303, 26.106], [8.31, 5.853, 30.421], [8.252, 7.389, 32.498], [2.08, 8.804, 32.565], [2.132, 10.216, 30.447], [4.163, -0.014, 26.147], [4.097, 1.444, 28.347], [6.258, 2.955, 28.255], [6.282, 4.472, 26.098], [4.17, -0.047, 30.42], [4.156, 1.445, 32.506], [6.227, 2.95, 32.568], [6.239, 4.392, 30.47], [4.153, 5.882, 26.137], [4.157, 7.218, 28.288], [6.263, 8.793, 28.267], [6.339, 10.257, 26.065], [4.159, 5.855, 30.437], [4.226, 7.377, 32.521], [6.238, 8.866, 32.635], [6.19, 10.175, 30.518]]}, "run_times": ["r²SCAN+rVV10 relaxation of a strained layer in VASP, 2 runs (4 to 32 atoms): 53 to 2,904 s each on 16 vCPUs (AMD EPYC, Intel Xeon).", "r²SCAN and HSE06 levels of a strained layer in VASP, 2 runs (4 to 32 atoms): 90 to 1,417 s each on 16 vCPUs (AMD EPYC, Intel Xeon).", "r²SCAN levels of a strained layer, without and with spin–orbit coupling, in VASP, 2 runs (4 to 32 atoms): 52 to 1,015 s each on 16 vCPUs (AMD EPYC, Intel Xeon).", "r²SCAN relaxation of the superlattice in VASP (128 atoms): 2,930 s on 60 vCPUs (AMD EPYC)."]}